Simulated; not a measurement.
{"formula": "NaSr2CrF8", "space_group": "P2_1/c", "property": "orbital make-up of the electronic states", "method": {"name": "r²SCAN+U (U = 1 eV on Cr), with Löwdin's projections of the states", "program": "our DFT code", "known_error": "In our tests on eleven compounds of Cr to Ni, VASP's U, which acts on other orbitals than our DFT code's, gave the d states 1 to 9 points more of the valence edge, in one made the lowest empty state another band's, and moved the d states' centre up by up to 0.4 eV and the anion's p down by up to 0.6 in the five where those were compared, while another choice of orbitals often changes a share by 10 to 60% of itself."}, "notes": ["Our DFT code projects the states on free atoms' orbitals, made orthogonal by Löwdin's method, and our own script averages over energy, so counts and shares are approximate.", "A shell's centre is the mean energy of the middle 80% of its filled states, over all its element's atoms, and its marks are the means around their 10% and 90% points. Its count includes its share of the bonds, so a formally empty shell has one too.", "What a shell has below the lowest energy that is counted, as in the 2s bands of N, O and F, is left out, so its count can be short.", "Energies are from the valence-band top, and states are counted down to −12 eV. A shell may have gaps between its marks, so its centre is a mean and needn't be a level. Weight in a distant band can pull a mark far out, and the centre too.", "The U lowers the filled states of the shell that it acts on and raises the empty ones, so these figures depend on its size.", "The shares of the highest filled and the lowest empty state are means over any states that are degenerate with them. Those within 0.3 eV can differ, since a flatter band nearby can outweigh that state.", "The rest of the states lies in shells that aren't named, such as most elements' outer s, or in no orbital, as between the atoms. Most metals' empty p shells aren't projected on, so their neighbours' counts and shares take in part of that weight.", "The empty d shell of Sr is projected on for the shares, and not for the counts.", "The d shell of Sr is wide enough to take in part of the neighbours' states, so its weight in the filled states can be too high.", "The remaining notes are on the crystal's structure and ground state.", "In our tests on five chlorides and bromides, the gap in r²SCAN with a U was up to 1.5 eV too narrow. We have tested no fluoride, whose gap may be several eV too narrow.", "r²SCAN+U can choose the wrong magnetic order, or give one to a crystal that really has none."], "caution": "The crystal's structure or ground state is in some doubt; see the notes after the results.", "values": {"filled_shells": {"Cr 3d": {"electrons_per_atom": 3.9, "centre_eV": -2.0, "lower_mark_eV": -4.8, "upper_mark_eV": 0.0}, "F 2p": {"electrons_per_atom": 5.7, "centre_eV": -3.22, "lower_mark_eV": -4.7, "upper_mark_eV": -2.2}}, "shares_within_0.3_eV_of_the_valence_band_top_percent": {"Cr 3d": 70, "F 2p": 26, "Sr 4d": 1, "the rest": 3}, "shares_within_0.3_eV_of_the_conduction_band_bottom_percent": {"Cr 3d": 73, "F 2p": 19, "Sr 4d": 1, "the rest": 7}, "shares_of_the_highest_filled_state_percent": {"Cr 3d": 68, "F 2p": 29, "the rest": 3}, "shares_of_the_lowest_empty_state_percent": {"Cr 3d": 74, "F 2p": 17, "Sr 4d": 1, "the rest": 8}, "other_spins_edge_below_the_valence_band_top_eV": 1.92, "other_spins_edge_above_the_conduction_band_bottom_eV": 0.86, "top_and_bottom_have_opposite_spins": false}, "structure": {"cell": {"a": 7.721, "b": 6.271, "c": 14.796, "beta": 112.21}, "sites": [["Na", "4e", 0.1392, 0.168, 0.4403], ["Sr", "4e", 0.0983, 0.2197, 0.1977], ["Sr", "4e", 0.4158, 0.6517, 0.356], ["Cr", "4e", 0.3059, 0.7195, 0.0975], ["F", "4e", 0.0807, 0.6951, 0.9844], ["F", "4e", 0.1449, 0.0582, 0.8449], ["F", "4e", 0.1735, 0.6224, 0.1778], ["F", "4e", 0.1861, 0.5578, 0.8271], ["F", "4e", 0.2529, 0.0134, 0.1098], ["F", "4e", 0.3547, 0.0709, 0.5828], ["F", "4e", 0.4534, 0.6874, 0.5282], ["F", "4e", 0.4719, 0.2375, 0.784]], "relaxed_in": "r²SCAN+U (U = 1 eV on Cr)", "starting_structure": "a measured one from the Crystallography Open Database"}, "ground_state": {"method": "r²SCAN+U", "program": "our DFT code", "energy_above_hull_meV_per_atom": 0, "magnetic_order": "ferromagnetic", "kind_of_order_is_decided_in_this_method": false}, "notes_on_the_results": {"notes": ["The remaining notes are on the crystal's structure and ground state.", "The magnetic order is undecided, since the lowest states are too close to rank with confidence.", "The gap depends on the order: in r²SCAN+U and on the same k-points, another state, with opposed spins and no net moment, has a gap that is 0.07 eV wider."]}, "run_times": {"this_property": ["Our DFT code, r²SCAN+U single point with density of states, 2 runs (48 atoms, 48 k-points, 288-point k-mesh for the density of states, spin-polarised): 6.5 min each on 16 vCPUs (AMD EPYC).", "Of these, the runs added for the analysis of the shells (methods run: r²SCAN+U) used 1.7 vCPU-hours.", "Of these, the runs added for the analysis of the band edges (methods run: r²SCAN+U) used 1.7 vCPU-hours.", "A calculation may also rest on runs that weren't added for it."]}}